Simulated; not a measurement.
{"film": "amorphous WO₃", "gas": "H₂O", "bond": "W–O", "reaction": "W–O + H₂O → W–OH + H–O", "method": "Plane-wave PAW DFT in VASP 6.6.1, at Γ, in fixed periodic cells with one molecule and no spin. The learned potential PET-MAD, with D3(BJ), proposed paths from each bond's roomiest sides, chose the bonds that DFT repeats, and chose the optimiser's steps. r²SCAN+rVV10 converged every minimum and saddle on its own forces at 400 eV, and relaxed down both sides of each saddle. Vibrations, and the energies that an outcome or a doubt quotes, are also at those settings. The other energies are single points at those structures, at 600 eV and with harder PAW datasets for most non-metals, in r²SCAN+rVV10, r²SCAN, rev-vdW-DF2 and PBE0-D3(BJ), of which the last three may prefer other structures. The top and the products were also tried as a triplet and with opposed spins, in r²SCAN+rVV10.", "cells": "The film is modelled by 6 periodic cells, with no surface, which were chosen from 7 for a low energy and a wide gap. First the learned potential PET-MAD-S 1.6 quenched them from the melt at a median of about 70 K/ps, with springs to keep hot anions from pairing. r²SCAN, in an earlier build of our DFT code, then aged each by keeping whichever of over 100 local disturbances lowered it, and r²SCAN+rVV10 relaxed it to zero stress. The cells that are wide enough to use are open ones, with large voids and many terminal O. This record uses 3 of them, with their atoms relaxed again in VASP.", "atoms_in_a_cell": {"O": 81, "W": 27}, "check_against_measurements": "These reactions missed our check against the literature, which is thin, and covers only H₂O and H₂ at Si–O, Ge–O, Si–Si and Si–N. With zero-point energies, r²SCAN+rVV10's lowest energies of reaction were 0.5 to 1.6 eV under four measured enthalpies, in silica, a sodium silicate and amorphous silicon, with one sign right. That mean error of 1.1 eV, or 530% of their size, misses both our first mark of 35% and the looser 0.3 eV that replaced it. Looking afterwards, we found each measured value between our lowest and typical ones, so these quickly made cells' most strained bonds are probably weaker than those that such measurements see. Only two of three measured orders were right, as H₂ came out harder to free from silicon than from its nitride. Two barriers met their mark of 25% on average, which says little: H₂'s release from silicon was 36% too high, and SiO₂'s typical barrier for H₂O matched a value that a model only extrapolates from the growth of cracks.", "known_errors": "In 14 such reactions of small molecules, all four functionals put the top too low against CCSD(T), by 0.16 to 0.23 eV on average (12 to 18%). So their agreement doesn't bound the error, and a rate may be 10³ to 10⁴ times too high at 25 °C, though tunnelling would raise the true one. Their energies of reaction were 0.03 to 0.05 eV off (4 to 8%). At 26 bonds in films, none of them a sulphide or selenide, our second DFT code agreed in r²SCAN+rVV10 to about 0.01 eV (1 to 2%). So did a 2×2×2 mesh, but for In₂O₃ and silicon's Si–Si, where it was 0.05 to 0.08 eV higher (3 to 13%). The search can miss the molecule's lowest pose near a bond, which leaves a barrier too low. The rest is by the learned potential. In a cell twice as wide, tops moved by 0.05 eV on average (3%) and products by 0.08 eV (13%), mostly down. The choice of random bonds leaves a typical value unsure by about 0.2 eV (11% of a top, and 27% of an energy of reaction), and a lowest value depends on these cells' few most strained bonds. The search is less sure in a film with a metal. In three of six such cases, twice the effort found a top or products 0.3 to 0.4 eV lower (about half the lowest values' mean size). It moved medians by up to 0.4 eV (45% of their mean size) for H₂O, and by up to 1.9 eV (160%) for HBr in Al₂O₃, so a large molecule's typical values in a dense film mean little.", "definitions": "The molecule H–Y splits across one of the film's bonds M–X, to give M–Y and X–H. Here M is W, X is O, and Y is the molecule's O. At a metal, Y usually ends among several cations, of which M is only one and needn't be the nearest, so a film's different bonds can give much the same products. Energies over the free gas include the strain of making room in a cell of fixed volume, which a surface would spare, and which can outweigh the bonds' own energies in a dense film or for a large molecule. The molecule reacts alone, inside the film. A second molecule, a surface, a charge or a radical can lower the barrier greatly. Other reactions, as where H goes to an atom that isn't bonded to M, weren't searched, and may be easier or end lower. These products too may lie lower once they have moved further apart. The top is the path's highest saddle, and the barrier counts from the lowest minimum found before it, which is usually the intact molecule near the bond or bound to M. Its way through the film to that minimum isn't included, and may be the slower step. The potential also proposed other forms of the molecule and of the products near the path's two ends, and the ways between those and the path weren't followed. The energy of reaction is that of the products' lowest form found. Where the film relaxed lower once the gas was taken away, energies count from that. Rates are for one bond, by harmonic transition-state theory, with no tunnelling or back reaction. Only the molecule, M, X and X's own H vibrate, none more softly than 60 cm⁻¹. A prefactor goes with the barrier as given, and so holds the zero-point term. The rate at 1 bar is the rate once there times the chance that a molecule is there, in equilibrium with an ideal gas, and free energies have each gas at 1 bar. The film needn't last at these temperatures.", "search": "The cells have 427 such bonds. The potential searched 24 at random, and 24 more whose tops or products were their cell's lowest in a quicker look at the rest. At the random ones it found a saddle at 23 and no path at 1. Those counts aren't DFT's.", "summary_eV": {"the lowest top over the free gas": {"note": "Of the 6 bonds studied, the molecule falls apart from a start with the bond already open at 1. The lowest start from which it falls apart lies about 0.6 eV under the free gas, in r²SCAN+rVV10."}, "the barrier at the bond with the lowest top": {"note": "Of the 6 bonds studied, the molecule falls apart from a start with the bond already open at 1."}, "the lowest energy of reaction": {"r²SCAN+rVV10": -1.32, "r²SCAN": -1.14, "rev-vdW-DF2": -1.23, "PBE0-D3(BJ)": -1.3}, "a typical top over the free gas": {"r²SCAN+rVV10": 0.39, "r²SCAN": 0.57, "rev-vdW-DF2": 0.46, "PBE0-D3(BJ)": 0.54, "note": "It's over 3 bonds. M and X stay bonded at 2 of them. A doubt at one of them: The path's own end is only 0.02 eV under its top, so the way on to the products' lowest form may pass higher."}, "a typical barrier": {"note": "None is given at a metal, where it would mostly measure dragging a bound molecule from another cation to a crowded bond."}, "a typical energy of reaction": {"r²SCAN+rVV10": -0.04, "r²SCAN": 0.13, "rev-vdW-DF2": 0.07, "PBE0-D3(BJ)": 0.08, "note": "It's over 3 bonds. M and X stay bonded at 2 of them."}}, "methods_agree_on": {"the sign of the lowest energy of reaction": true, "the sign of a typical energy of reaction": false, "the order of the bonds' tops": false, "the order of their energies of reaction": true}, "bonds": [{"cell": 1, "atoms_M_and_X": [89, 15], "chosen_for": "low products", "outcome": "The path has one saddle.", "over_the_free_gas_and_the_bare_film_eV": {"before the top": {"r²SCAN+rVV10": -0.59, "r²SCAN": -0.49, "rev-vdW-DF2": -0.51, "PBE0-D3(BJ)": -0.48}, "top": {"r²SCAN+rVV10": -0.05, "r²SCAN": 0.06, "rev-vdW-DF2": -0.01, "PBE0-D3(BJ)": 0.07}, "products": {"r²SCAN+rVV10": -1.32, "r²SCAN": -1.14, "rev-vdW-DF2": -1.23, "PBE0-D3(BJ)": -1.3}}, "barrier_eV": {"r²SCAN+rVV10": 0.54, "r²SCAN": 0.55, "rev-vdW-DF2": 0.5, "PBE0-D3(BJ)": 0.55}, "r²SCAN+rVV10": {"zero-point_energies_to_add_eV": {"before the top": 0.11, "top": -0.02, "products": 0.02}, "top's_imaginary_wavenumber_with_the_rest_of_the_film_held_per_cm": 888, "bare_film": {"M's_neighbours_Å": "O 1.70, O 1.81, O 1.82, O 1.84", "X's_neighbours_Å": "W 1.84, W 1.96", "angles_at_X_from_M_degrees": [122], "distances_Å": {"M–X": 1.84}, "Bader_charges": {"M": 2.89, "X": -1.07}, "gap_at_Γ_eV": {"r²SCAN+rVV10": 2.77, "PBE0-D3(BJ)": 4.51}}, "before the top": {"distances_Å": {"M–X": 2.02, "M–Y": 2.17, "Y–H": 0.97, "X–H": 2.28}, "Bader_charges": {"M": 2.97, "X": -1.1, "Y": -1.23, "H": 0.68}, "Y's_neighbours_Å": "H 0.97, H 0.97, W 2.17", "other_bonds_changed": {"made": {"O–W(M)": 1}}, "gap_at_Γ_eV": {"r²SCAN+rVV10": 2.78, "PBE0-D3(BJ)": 4.52}}, "top": {"distances_Å": {"M–X": 2.21, "M–Y": 2.02, "Y–H": 1.24, "X–H": 1.18}, "Bader_charges": {"M": 2.94, "X": -1.18, "Y": -1.2, "H": 0.66}, "other_bonds_changed": {"made": {"O–W(M)": 1}}, "gap_at_Γ_eV": {"r²SCAN+rVV10": 2.76, "PBE0-D3(BJ)": 4.5}}, "products": {"distances_Å": {"M–X": 3.69, "M–Y": 1.79, "Y–H": 4.08, "X–H": 0.98}, "Bader_charges": {"M": 2.93, "X": -1.16, "Y": -1.08, "H": 0.7}, "Y's_neighbours_Å": "H 1.07, W 1.79", "gap_at_Γ_eV": {"r²SCAN+rVV10": 2.86, "PBE0-D3(BJ)": 4.62}}, "atoms_about_M_at_the_top_Å": "W(M) 0.00 0.00 0.00; O -0.29 1.48 0.78; O -0.97 0.04 -1.53; O -0.93 -1.26 0.98; O(Y) 1.80 0.60 -0.70; O(X) 1.32 -1.57 -0.82; H(H) 2.00 -0.61 -0.89; O 1.42 -0.70 1.72; H 2.38 1.19 -0.19; O -0.64 -3.53 -0.77; W 0.87 -3.23 -1.57; O 0.12 -2.47 -3.15; O 1.72 -4.27 -0.18; O 2.72 -2.86 -2.63", "rates": {"25 °C": {"log10_prefactor_per_s": 14.5, "log10_rate_once_there_per_s": 5.3, "log10_rate_at_1_bar_per_s": 5.2, "its_range_over_the_methods": [4.3, 5.5], "free_energy_of_reaction_eV": -0.86}, "400 °C": {"log10_prefactor_per_s": 13.3, "log10_rate_once_there_per_s": 9.2, "log10_rate_at_1_bar_per_s": 5.5, "its_range_over_the_methods": [4.7, 5.5], "free_energy_of_reaction_eV": -0.25}, "900 °C": {"log10_prefactor_per_s": 12.9, "log10_rate_once_there_per_s": 10.6, "log10_rate_at_1_bar_per_s": 5.5, "its_range_over_the_methods": [5.0, 5.5], "free_energy_of_reaction_eV": 0.52}}}}, {"cell": 1, "atoms_M_and_X": [102, 60], "chosen_for": "being typical", "outcome": "The path has one saddle. M and X stay bonded in the products.", "over_the_free_gas_and_the_bare_film_eV": {"before the top": {"r²SCAN+rVV10": -0.73, "r²SCAN": -0.5, "rev-vdW-DF2": -0.55, "PBE0-D3(BJ)": -0.55}, "top": {"r²SCAN+rVV10": 0.28, "r²SCAN": 0.51, "rev-vdW-DF2": 0.38, "PBE0-D3(BJ)": 0.62}, "products": {"r²SCAN+rVV10": -0.3, "r²SCAN": -0.08, "rev-vdW-DF2": -0.17, "PBE0-D3(BJ)": 0.04}}, "barrier_eV": {"r²SCAN+rVV10": 1.01, "r²SCAN": 1.01, "rev-vdW-DF2": 0.93, "PBE0-D3(BJ)": 1.17}, "r²SCAN+rVV10": {"zero-point_energies_to_add_eV": {"before the top": 0.12, "top": -0.01, "products": 0.09}, "top's_imaginary_wavenumber_with_the_rest_of_the_film_held_per_cm": 1226, "bare_film": {"M's_neighbours_Å": "O 1.69, O 1.78, O 1.90, O 1.94, O 2.04", "X's_neighbours_Å": "W 1.69", "distances_Å": {"M–X": 1.69}, "Bader_charges": {"M": 2.98, "X": -0.78}, "gap_at_Γ_eV": {"r²SCAN+rVV10": 2.77, "PBE0-D3(BJ)": 4.51}}, "before the top": {"distances_Å": {"M–X": 1.71, "M–Y": 2.25, "Y–H": 0.97, "X–H": 2.41}, "Bader_charges": {"M": 3.02, "X": -0.81, "Y": -1.29, "H": 0.67}, "Y's_neighbours_Å": "H 0.97, H 0.99, W 2.25", "gap_at_Γ_eV": {"r²SCAN+rVV10": 2.78, "PBE0-D3(BJ)": 4.52}}, "top": {"distances_Å": {"M–X": 1.81, "M–Y": 2.11, "Y–H": 1.29, "X–H": 1.17}, "Bader_charges": {"M": 3.07, "X": -0.97, "Y": -1.26, "H": 0.64}, "gap_at_Γ_eV": {"r²SCAN+rVV10": 2.38, "PBE0-D3(BJ)": 4.21}}, "products": {"distances_Å": {"M–X": 1.88, "M–Y": 1.93, "Y–H": 2.15, "X–H": 0.97}, "Bader_charges": {"M": 3.11, "X": -1.08, "Y": -1.17, "H": 0.67}, "Y's_neighbours_Å": "H 0.98, W 1.93", "gap_at_Γ_eV": {"r²SCAN+rVV10": 2.77, "PBE0-D3(BJ)": 4.54}}, "atoms_about_M_at_the_top_Å": "W(M) 0.00 0.00 0.00; O 1.73 0.34 -0.18; O(X) -0.54 1.37 -1.05; O 0.02 -1.48 -1.18; O -0.37 -1.44 1.30; O -0.19 0.99 1.78; O(Y) -2.10 0.14 -0.05; H(H) -1.64 1.03 -0.85; H -2.77 -0.54 -0.21; O -0.48 -0.44 -3.37; O -3.12 -2.24 1.43; O -4.02 -0.98 -1.60", "rates": {"25 °C": {"log10_prefactor_per_s": 14.8, "log10_rate_once_there_per_s": -2.2, "log10_rate_at_1_bar_per_s": -2.2, "its_range_over_the_methods": [-5.3, -1.3], "free_energy_of_reaction_eV": 0.23}, "400 °C": {"log10_prefactor_per_s": 13.7, "log10_rate_once_there_per_s": 6.2, "log10_rate_at_1_bar_per_s": 2.9, "its_range_over_the_methods": [0.4, 2.9], "free_energy_of_reaction_eV": 0.83}, "900 °C": {"log10_prefactor_per_s": 13.4, "log10_rate_once_there_per_s": 9.0, "log10_rate_at_1_bar_per_s": 4.0, "its_range_over_the_methods": [2.5, 4.0], "free_energy_of_reaction_eV": 1.57}}}}, {"cell": 1, "atoms_M_and_X": [107, 21], "chosen_for": "a low top", "outcome": "With the bond already open, the molecule falls apart. It was let go from a structure that the potential had relaxed with the molecule held together, which is no minimum, and which r²SCAN+rVV10 at 400 eV puts about 0.6 eV under the free gas. ", "over_the_free_gas_and_the_bare_film_eV": {"products": {"r²SCAN+rVV10": -0.85, "r²SCAN": -0.61, "rev-vdW-DF2": -0.66, "PBE0-D3(BJ)": -0.47}}, "r²SCAN+rVV10": {"zero-point_energies_to_add_eV": {"products": 0.08}, "bare_film": {"M's_neighbours_Å": "O 1.70, O 1.81, O 1.90, O 2.00, O 2.06, O 2.32", "X's_neighbours_Å": "W 1.84, W 2.06", "angles_at_X_from_M_degrees": [105], "distances_Å": {"M–X": 2.06}, "Bader_charges": {"M": 3.0, "X": -1.02}, "gap_at_Γ_eV": {"r²SCAN+rVV10": 2.77, "PBE0-D3(BJ)": 4.51}}, "products": {"distances_Å": {"M–X": 3.44, "M–Y": 1.96, "Y–H": 1.45, "X–H": 1.03}, "Bader_charges": {"M": 3.0, "X": -1.09, "Y": -1.2, "H": 0.69}, "Y's_neighbours_Å": "H 0.98, W 1.96", "other_bonds_changed": {"made": {"O–W": 1}}, "gap_at_Γ_eV": {"r²SCAN+rVV10": 2.98, "PBE0-D3(BJ)": 4.72}}, "atoms_about_M_in_the_products_Å": "W(M) 0.00 0.00 0.00; O 0.55 -0.11 -1.60; O 0.15 -1.71 0.56; O -1.83 0.48 -0.34; O(Y) 1.69 0.46 0.88; O -0.02 2.14 0.00; O -0.84 0.20 2.14; H 2.40 0.79 0.30; H(H) 2.06 -0.61 1.79; O(X) 2.14 -1.55 2.20; O 2.68 2.24 -1.00; W 1.35 -3.06 1.55; O 2.34 -3.32 -0.05; O 0.02 -3.34 2.87; O 2.54 -4.17 2.36", "rates": {"25 °C": {"free_energy_of_reaction_eV": -0.32}, "400 °C": {"free_energy_of_reaction_eV": 0.31}, "900 °C": {"free_energy_of_reaction_eV": 1.11}}}, "doubts": ["Some of these results are doubtful; see the notes after them."], "notes_on_the_results": {"doubts": ["With the gas taken from the path's start, the film relaxes to a form 0.47 eV over its first, so energies over the bare film may be too high by as much."]}}, {"cell": 2, "atoms_M_and_X": [85, 41], "chosen_for": "being typical", "outcome": "The path has one saddle. The barrier counts from another minimum of the molecule's, which lies 1.01 eV under the path's start. The molecule rests on another atom than M, and the barrier includes its move from there, where it may split more easily. M and X stay bonded in the products.", "over_the_free_gas_and_the_bare_film_eV": {"before the top": {"r²SCAN+rVV10": -1.28, "r²SCAN": -1.15, "rev-vdW-DF2": -1.17, "PBE0-D3(BJ)": -1.21}, "top": {"r²SCAN+rVV10": 0.4, "r²SCAN": 0.56, "rev-vdW-DF2": 0.46, "PBE0-D3(BJ)": 0.55}, "products": {"r²SCAN+rVV10": -0.06, "r²SCAN": 0.08, "rev-vdW-DF2": 0.05, "PBE0-D3(BJ)": 0.06}}, "barrier_eV": {"r²SCAN+rVV10": 1.68, "r²SCAN": 1.71, "rev-vdW-DF2": 1.63, "PBE0-D3(BJ)": 1.76}, "r²SCAN+rVV10": {"zero-point_energies_to_add_eV": {"before the top": 0.1, "top": -0.01, "products": 0.12}, "top's_imaginary_wavenumber_with_the_rest_of_the_film_held_per_cm": 954, "bare_film": {"M's_neighbours_Å": "O 1.70, O 1.83, O 1.95, O 1.96, O 1.96, O 2.42", "X's_neighbours_Å": "W 1.83, W 2.07", "angles_at_X_from_M_degrees": [112], "distances_Å": {"M–X": 1.83}, "Bader_charges": {"M": 2.98, "X": -1.06}, "gap_at_Γ_eV": {"r²SCAN+rVV10": 2.59, "PBE0-D3(BJ)": 4.34}}, "before the top": {"distances_Å": {"M–X": 1.82, "M–Y": 3.68, "Y–H": 1.01, "X–H": 4.5}, "Bader_charges": {"M": 2.99, "X": -1.07, "Y": -1.31, "H": 0.7}, "Y's_neighbours_Å": "H 0.98, H 1.01, W 2.08", "other_bonds_changed": {"made": {"W–O(Y)": 1}, "parted": {"O–W": 1}}, "gap_at_Γ_eV": {"r²SCAN+rVV10": 2.53, "PBE0-D3(BJ)": 4.31}}, "top": {"distances_Å": {"M–X": 2.03, "M–Y": 2.1, "Y–H": 1.27, "X–H": 1.16}, "Bader_charges": {"M": 2.99, "X": -1.2, "Y": -1.2, "H": 0.66}, "gap_at_Γ_eV": {"r²SCAN+rVV10": 2.33, "PBE0-D3(BJ)": 4.07}}, "products": {"distances_Å": {"M–X": 2.02, "M–Y": 1.9, "Y–H": 2.42, "X–H": 0.98}, "Bader_charges": {"M": 2.99, "X": -1.25, "Y": -1.14, "H": 0.67}, "Y's_neighbours_Å": "H 0.98, W 1.90", "gap_at_Γ_eV": {"r²SCAN+rVV10": 2.44, "PBE0-D3(BJ)": 4.19}}, "atoms_about_M_at_the_top_Å": "W(M) 0.00 0.00 0.00; O 1.63 0.23 -0.44; O 0.09 -1.89 -0.29; O -0.69 0.10 -1.80; O -0.52 -0.70 1.83; O(X) -1.50 1.34 0.24; O(Y) 0.45 1.61 1.28; H(H) -0.72 1.91 0.88; H 1.26 2.07 1.02; O -2.54 -0.97 -0.11; W -3.44 0.66 0.10; O -3.33 0.84 -1.75; O -3.26 0.22 2.13; O -2.01 2.65 2.94; O 0.27 1.36 4.25; O -3.78 2.40 0.80; O -1.69 4.29 0.74; W -2.87 3.74 1.82", "rates": {"25 °C": {"log10_prefactor_per_s": 14.6, "log10_rate_once_there_per_s": -13.8, "log10_rate_at_1_bar_per_s": -13.8, "its_range_over_the_methods": [-15.2, -13.0], "free_energy_of_reaction_eV": 0.5}, "400 °C": {"log10_prefactor_per_s": 13.9, "log10_rate_once_there_per_s": 1.3, "log10_rate_at_1_bar_per_s": 1.2, "its_range_over_the_methods": [0.4, 1.2], "free_energy_of_reaction_eV": 1.13}, "900 °C": {"log10_prefactor_per_s": 13.7, "log10_rate_once_there_per_s": 6.5, "log10_rate_at_1_bar_per_s": 3.3, "its_range_over_the_methods": [2.6, 3.3], "free_energy_of_reaction_eV": 1.93}}}}, {"cell": 2, "atoms_M_and_X": [89, 48], "chosen_for": "being typical", "no_result": "r²SCAN+rVV10 gave no result here. The search hadn't ended after 117 DFT calculations."}, {"cell": 2, "atoms_M_and_X": [91, 36], "chosen_for": "being typical", "outcome": "The path has 2 saddles. The barrier counts from another minimum of the molecule's, which lies 0.57 eV under the path's start. The molecule rests on another atom than M, and the barrier includes its move from there, where it may split more easily. With the rest of the film held, the reacting atoms have no unstable vibration at the top, so their softest stands in for it, and any rate is rougher. The products' lowest form is 0.27 eV under the path's own end.", "over_the_free_gas_and_the_bare_film_eV": {"before the top": {"r²SCAN+rVV10": -0.98, "r²SCAN": -0.8, "rev-vdW-DF2": -0.79, "PBE0-D3(BJ)": -0.91}, "top": {"r²SCAN+rVV10": 0.5, "r²SCAN": 0.66, "rev-vdW-DF2": 0.54, "PBE0-D3(BJ)": 0.46}, "products": {"r²SCAN+rVV10": 0.23, "r²SCAN": 0.39, "rev-vdW-DF2": 0.34, "PBE0-D3(BJ)": 0.13}}, "barrier_eV": {"r²SCAN+rVV10": 1.49, "r²SCAN": 1.46, "rev-vdW-DF2": 1.33, "PBE0-D3(BJ)": 1.37}, "r²SCAN+rVV10": {"zero-point_energies_to_add_eV": {"before the top": 0.1, "top": 0.1, "products": 0.05}, "each_step's_start,_saddle_and_end_over_the_path's_start,_at_the_search's_settings,_eV": [[0.0, 0.9, 0.86], [0.86, 0.88, 0.88]], "bare_film": {"M's_neighbours_Å": "O 1.69, O 1.92, O 1.92, O 1.94, O 1.97, O 2.24", "X's_neighbours_Å": "W 1.86, W 1.94", "angles_at_X_from_M_degrees": [121], "distances_Å": {"M–X": 1.94}, "Bader_charges": {"M": 3.04, "X": -1.03}, "gap_at_Γ_eV": {"r²SCAN+rVV10": 2.59, "PBE0-D3(BJ)": 4.34}}, "before the top": {"distances_Å": {"M–X": 1.94, "M–Y": 4.65, "Y–H": 0.97, "X–H": 5.45}, "Bader_charges": {"M": 3.04, "X": -1.03, "Y": -1.28, "H": 0.66}, "Y's_neighbours_Å": "H 0.97, H 0.98, W 2.38", "other_bonds_changed": {"made": {"W–O(Y)": 1}}, "gap_at_Γ_eV": {"r²SCAN+rVV10": 2.53, "PBE0-D3(BJ)": 4.33}}, "top": {"distances_Å": {"M–X": 2.98, "M–Y": 2.16, "Y–H": 1.0, "X–H": 1.54}, "Bader_charges": {"M": 3.0, "X": -0.96, "Y": -1.27, "H": 0.69}, "gap_at_Γ_eV": {"r²SCAN+rVV10": 2.61, "PBE0-D3(BJ)": 4.36}}, "products": {"distances_Å": {"M–X": 4.04, "M–Y": 1.82, "Y–H": 2.88, "X–H": 1.03}, "Bader_charges": {"M": 3.05, "X": -1.16, "Y": -1.12, "H": 0.69}, "Y's_neighbours_Å": "H 1.01, W 1.82", "other_bonds_changed": {"parted": {"O–W": 1}}, "gap_at_Γ_eV": {"r²SCAN+rVV10": 2.76, "PBE0-D3(BJ)": 4.51}}, "atoms_about_M_at_the_top_Å": "W(M) 0.00 0.00 0.00; O 0.76 1.27 0.81; O -0.72 1.10 -1.32; O 1.39 -0.64 -1.12; O -1.81 -0.06 0.73; O(Y) 0.22 -1.06 1.87; O -1.11 -1.64 -1.40; H(H) 0.60 -1.96 1.63; H -0.60 -1.24 2.38; O(X) 0.72 -2.86 0.39; W -0.48 -3.80 -0.45; O -2.17 -3.38 0.34; O -2.03 -2.02 3.18; O 0.34 -3.73 -2.18; O 0.69 -4.30 2.91; O -0.28 -5.35 0.21", "rates": {"25 °C": {"log10_prefactor_per_s": 12.1, "log10_rate_once_there_per_s": -13.0, "log10_rate_at_1_bar_per_s": -13.0, "its_range_over_the_methods": [-13.0, -10.3], "free_energy_of_reaction_eV": 0.73}, "400 °C": {"log10_prefactor_per_s": 11.9, "log10_rate_once_there_per_s": 0.8, "log10_rate_at_1_bar_per_s": 0.1, "its_range_over_the_methods": [-1.0, 0.5], "free_energy_of_reaction_eV": 1.37}, "900 °C": {"log10_prefactor_per_s": 11.8, "log10_rate_once_there_per_s": 5.4, "log10_rate_at_1_bar_per_s": 2.1, "its_range_over_the_methods": [1.4, 2.3], "free_energy_of_reaction_eV": 2.18}}}, "doubts": ["Some of these results are doubtful; see the notes after them."], "notes_on_the_results": {"doubts": ["The path's own end is only 0.02 eV under its top, so the way on to the products' lowest form may pass higher."]}}, {"cell": 2, "atoms_M_and_X": [94, 4], "chosen_for": "a low top", "outcome": "The path has one saddle. The products' lowest form is 0.07 eV under the path's own end.", "over_the_free_gas_and_the_bare_film_eV": {"before the top": {"r²SCAN+rVV10": -0.79, "r²SCAN": -0.63, "rev-vdW-DF2": -0.7, "PBE0-D3(BJ)": -0.43}, "top": {"r²SCAN+rVV10": -0.41, "r²SCAN": -0.25, "rev-vdW-DF2": -0.32, "PBE0-D3(BJ)": -0.06}, "products": {"r²SCAN+rVV10": -1.19, "r²SCAN": -1.04, "rev-vdW-DF2": -1.04, "PBE0-D3(BJ)": -0.89}}, "barrier_eV": {"r²SCAN+rVV10": 0.38, "r²SCAN": 0.38, "rev-vdW-DF2": 0.39, "PBE0-D3(BJ)": 0.37}, "r²SCAN+rVV10": {"zero-point_energies_to_add_eV": {"before the top": 0.12, "top": 0.0, "products": 0.09}, "top's_imaginary_wavenumber_with_the_rest_of_the_film_held_per_cm": 887, "bare_film": {"M's_neighbours_Å": "O 1.71, O 1.76, O 1.89, O 1.96, O 2.08", "X's_neighbours_Å": "W 1.76, W 2.44", "angles_at_X_from_M_degrees": [126], "distances_Å": {"M–X": 1.76}, "Bader_charges": {"M": 2.94, "X": -1.01}, "gap_at_Γ_eV": {"r²SCAN+rVV10": 2.59, "PBE0-D3(BJ)": 4.34}}, "before the top": {"distances_Å": {"M–X": 2.12, "M–Y": 2.16, "Y–H": 0.98, "X–H": 2.54}, "Bader_charges": {"M": 3.03, "X": -1.25, "Y": -1.24, "H": 0.65}, "Y's_neighbours_Å": "H 0.98, H 1.00, W 2.16", "other_bonds_changed": {"made": {"O(X)–W": 1}, "parted": {"O–W": 1}}, "gap_at_Γ_eV": {"r²SCAN+rVV10": 2.47, "PBE0-D3(BJ)": 4.24}}, "top": {"distances_Å": {"M–X": 2.28, "M–Y": 2.05, "Y–H": 1.18, "X–H": 1.26}, "Bader_charges": {"M": 3.01, "X": -1.3, "Y": -1.23, "H": 0.64}, "other_bonds_changed": {"made": {"O(X)–W": 1}, "parted": {"O–W": 1}}, "gap_at_Γ_eV": {"r²SCAN+rVV10": 2.62, "PBE0-D3(BJ)": 4.38}}, "products": {"distances_Å": {"M–X": 2.28, "M–Y": 1.88, "Y–H": 2.31, "X–H": 0.97}, "Bader_charges": {"M": 3.04, "X": -1.32, "Y": -1.16, "H": 0.64}, "Y's_neighbours_Å": "H 0.98, W 1.88", "other_bonds_changed": {"parted": {"O–W": 1}}, "gap_at_Γ_eV": {"r²SCAN+rVV10": 2.61, "PBE0-D3(BJ)": 4.36}}, "atoms_about_M_at_the_top_Å": "W(M) 0.00 0.00 0.00; O -1.09 0.52 1.21; O -0.94 -1.03 -1.12; O 0.83 -1.41 1.03; O -0.44 1.58 -1.21; O(Y) 1.75 1.04 0.20; H(H) 2.14 0.25 -0.58; O(X) 1.78 -0.79 -1.20; H 1.81 1.95 -0.19; W 2.19 -2.49 0.26; O 0.58 -2.01 -3.18; O 3.57 -1.13 0.97; O 2.38 3.16 -1.34; W 2.42 -1.96 -2.79; O 3.38 -2.62 -1.26; O 3.32 -0.63 -3.62", "rates": {"25 °C": {"log10_prefactor_per_s": 14.7, "log10_rate_once_there_per_s": 8.3, "log10_rate_at_1_bar_per_s": 8.3, "its_range_over_the_methods": [5.9, 8.3], "free_energy_of_reaction_eV": -0.64}, "400 °C": {"log10_prefactor_per_s": 13.7, "log10_rate_once_there_per_s": 10.8, "log10_rate_at_1_bar_per_s": 7.6, "its_range_over_the_methods": [5.0, 7.6], "free_energy_of_reaction_eV": -0.02}, "900 °C": {"log10_prefactor_per_s": 13.4, "log10_rate_once_there_per_s": 11.7, "log10_rate_at_1_bar_per_s": 6.4, "its_range_over_the_methods": [4.9, 6.4], "free_energy_of_reaction_eV": 0.76}}}}], "run_times": ["r²SCAN+rVV10 relaxation of the film alone, in VASP, 3 runs (108 atoms): 935 to 4,191 s each on 16 vCPUs (AMD EPYC, Intel Xeon).", "a search for the reaction's paths with the learned potential PET-MAD and D3(BJ), 3 runs (111 atoms): 5,334 to 7,709 s each on 8 vCPUs (AMD EPYC).", "r²SCAN+rVV10 search for the saddle and its two sides, in VASP, with the learned potential PET-MAD choosing the steps, 7 runs (111 atoms): 2,880 to 29,117 s each on 16 vCPUs (AMD EPYC, Intel Xeon).", "r²SCAN+rVV10 relaxation of the products, in VASP, with the learned potential PET-MAD choosing the steps, 7 runs (111 atoms): 1,215 to 2,821 s each on 16 vCPUs (AMD EPYC).", "single points in r²SCAN+rVV10, then rev-vdW-DF2, then r²SCAN, then PBE0-D3(BJ), in VASP, 19 runs (3 to 111 atoms): 158 to 8,684 s each on 16 vCPUs (AMD EPYC, Intel Xeon).", "r²SCAN+rVV10 vibrations of the reacting atoms, by finite differences, in VASP, 22 runs (108 to 111 atoms): 1,118 to 6,358 s each on 16 vCPUs (AMD EPYC, Intel Xeon).", "r²SCAN+rVV10 single points with no spin, opposed spins and as a triplet, in VASP, 11 runs (111 atoms): 2,724 to 7,548 s each on 16 vCPUs (AMD EPYC, Intel Xeon).", "r²SCAN+rVV10 relaxation of the film once the gas is taken out, in VASP, with the learned potential PET-MAD choosing the steps, 6 runs (108 atoms): 1,342 to 9,560 s each on 16 vCPUs (AMD EPYC, Intel Xeon).", "r²SCAN+rVV10 relaxation and vibrations of the free gas, in VASP (3 atoms): 507 s on 16 vCPUs (Intel Xeon)."]}